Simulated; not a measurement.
{"formula": "ScMg3Cu8", "space_group": "P3m1", "property": "relaxed structure and formation energy", "method": {"name": "r²SCAN", "program": "dft", "known_error": "On alloys and other crystals with few anions or none in our tests, it missed measured formation enthalpies by 0.05 eV per atom and volumes by 1.5% on average. Its competing phases and elements may have used any of our builds. Put on one zero, their energies agreed within 0.13 meV per atom in nine of ten, but about one magnetic run in fifty ended in another state."}, "notes": ["A learned potential took the relaxation's first steps, and DFT finished it. No distortion of lower symmetry was looked for, except any that an order of spins or orbitals brings, so the crystal may be unstable against one.", "The hull is built from a list of measured and predicted phases of these elements, in the same method. Most of those were relaxed by a learned potential and then loosely by DFT, which in a few left the potential's cell as it was.", "In our tests the cohesive energies of 22 transition metals missed by 0.4 eV per atom on average, and a compound carries its elements' errors in proportion.", "The states at the Fermi level are averaged over about 0.1 eV.", "A label such as Mg1 counts that element's sites, in the structure's order.", "The formation energy is relative to hcp Sc (ferromagnetic in r²SCAN, unlike the real metal; the moments lower that metal by about 40 meV per Sc atom), hcp Mg and fcc Cu."], "values": {"formation_energy_eV_per_atom": -0.17, "energy_above_hull_meV_per_atom": 7, "cohesive_energy_eV_per_atom": 3.53, "band_gap_eV": 0.0, "states_at_fermi_level_per_eV_per_atom": 0.58, "unenhanced_sommerfeld_coefficient_mJ_per_K2_per_mol_of_atoms": 1.38, "density_g_per_cm3": 6.12, "volume_Å3_per_atom": 14.16, "magnetic_order": "none", "dimensions_of_bonding": 3, "is_polar": true, "nearest_neighbours_Å": {"Cu–Cu": 2.43, "Mg–Cu": 2.83, "Sc–Cu": 2.89}, "neighbours": {"Sc": "12 Cu (9 at 2.89 and 3 at 2.90 Å) and 4 Mg (3 at 3.05 and 1 at 3.07 Å)", "Mg1": "12 Cu (3 at 2.83, 3 at 2.88 and 6 at 2.93 Å), 3 Mg at 3.00 Å and 1 Sc at 3.07 Å", "Mg2": "12 Cu (3 at 2.86, 3 at 2.90 and 6 at 2.91 Å) and 4 Mg (1 at 2.97 and 3 at 3.00 Å)", "Mg3": "12 Cu (6 at 2.86, 3 at 2.91 and 3 at 2.93 Å), 1 Mg at 2.97 Å and 3 Sc at 3.05 Å", "Cu1": "6 Cu (3 at 2.46 and 3 at 2.49 Å) and 6 Mg (3 at 2.88 and 3 at 2.90 Å) [icosahedron]", "Cu2": "6 Cu (3 at 2.47 and 3 at 2.48 Å), 3 Sc at 2.90 Å and 3 Mg at 2.91 Å [icosahedron]", "Cu3": "6 Cu at 2.43 to 2.51 Å, 4 Mg (1 at 2.86 and 3 at 2.93 Å) and 2 Sc at 2.89 Å [icosahedron]", "Cu4": "6 Cu (2 at 2.45, 1 at 2.47 and 3 at 2.49 Å), 5 Mg (1 at 2.83, 2 at 2.86 and 2 at 2.91 Å) and 1 Sc at 2.89 Å [icosahedron]"}, "lowest_mixture_of_other_formulas": [{"formula": "MgCu2", "space_group": "Fd-3m", "share_of_atoms": 0.5, "formation_energy_eV_per_atom": -0.126, "structure_is_from": "the Materials Project"}, {"formula": "ScMgCu4", "space_group": "F-43m", "share_of_atoms": 0.5, "formation_energy_eV_per_atom": -0.226, "structure_is_by_analogy": true}], "energy_above_that_mixture_meV_per_atom": 7}, "structure": {"cell": {"a": 4.942, "c": 8.035}, "sites": [["Sc", "1a", 0, 0, 0], ["Mg", "1a", 0, 0, 0.3818], ["Mg", "1b", "1/3", "2/3", 0.4959], ["Mg", "1b", "1/3", "2/3", 0.8659], ["Cu", "1c", "2/3", "1/3", 0.4329], ["Cu", "1c", "2/3", "1/3", 0.9362], ["Cu", "3d", 0.4972, 0.5028, 0.1858], ["Cu", "3d", 0.8347, 0.1653, 0.6864]], "relaxed_in": "r²SCAN", "before_relaxation": {"source": "a calculated one from the Alexandria database", "space_group": "P3m1", "cell": {"a": 5.023, "c": 8.047}, "sites": [["Sc", "1a", 0, 0, 0], ["Mg", "1a", 0, 0, 0.3849], ["Mg", "1b", "1/3", "2/3", 0.4992], ["Mg", "1b", "1/3", "2/3", 0.8709], ["Cu", "1c", "2/3", "1/3", 0.436], ["Cu", "1c", "2/3", "1/3", 0.9397], ["Cu", "3d", 0.4967, 0.5033, 0.1885], ["Cu", "3d", 0.8353, 0.1647, 0.6893]]}}, "notes_on_the_results": {"notes": ["Another structure of this formula, one from Alexandria in space group R3m, lies 1 meV per atom below the crystal, which counts as a tie, and has nearly the same volume.", "No lower state came from starting with parallel or opposed spins."]}, "run_times": {"relaxation_and_ground_state": ["The learned potential PET-MAD, first guess at the structure, which DFT may not use (12 atoms): 12 s on 4 vCPUs (AMD EPYC).", "r²SCAN single point, 7 runs (12 atoms): from 16 s (288 k-points, light settings) to 65 s (600 k-points) on 4 vCPUs (Intel Xeon), summing to 4.2 min.", "r²SCAN single point, 3 runs (24 atoms, spin-polarised, light settings): from 37 s to 62 s (both of those: 144 k-points) on 16 vCPUs (Intel Xeon), summing to 2.5 min.", "r²SCAN relaxation (12 atoms, 288 k-points, 4 steps): 9 s on 16 vCPUs (AMD EPYC).", "r²SCAN single point with band energies (12 atoms, 320 k-points, bands at 173 k-points): 33 s on 16 vCPUs (Intel Xeon).", "Together these used 69 vCPU-minutes."]}}